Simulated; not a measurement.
{"formula": "Ba3SnTeS4", "space_group": "Cmcm", "property": "large polarons", "method": {"name": "r²SCAN+rVV10, by Fröhlich's model and Feynman's solution of it, from the band masses, the Born charges and the vibrations at Γ, with the response to a field in r²SCAN", "program": "dft", "known_error": "In our tests on six simple semiconductors and halides, the electrons' coupling lay within 20% of the value that follows from measurements in five (listed by Devreese, arXiv:cond-mat/0004497) and was half of it in CuCl (whose measured phonon we took from memory), and holes, edges of d or f bands and compounds of Pb, Bi or Po weren't tested."}, "notes": ["Spin–orbit coupling is left out. Where an edge is made of the levels of Sn or Te, other than s levels, it can change that carrier's mass severalfold, and the other values change with the mass.", "Masses are in electron masses, at the polar phonons' energy from each band edge, and α is the Fröhlich coupling. The model leaves out short-range forces, which can trap a carrier whatever its α.", "Here k is in the reciprocal vectors of the cell that is given.", "The remaining notes are on the crystal's structure and ground state.", "The gap in r²SCAN+rVV10 is typically 20 to 30% too narrow, by our tests.", "With spin–orbit coupling a gap in r²SCAN+rVV10 is usually too narrow, so it needn't be nearer the real one than the gap without."], "caution": "Some of these results are doubtful; see the notes after them.", "structure": {"cell": {"a": 6.968, "b": 16.442, "c": 9.795}, "sites": [["Ba", "4c", 0, 0.0498, 0.25], ["Ba", "8f", 0, 0.3456, 0.0164], ["Sn", "4c", 0, 0.8162, 0.25], ["Te", "4c", 0, 0.504, 0.25], ["S", "8f", 0, 0.1068, 0.5475], ["S", "8g", 0.2264, 0.2313, 0.25]], "relaxed_in": "r²SCAN+rVV10", "starting_structure": "a calculated one from the Open Quantum Materials Database"}, "values": {"electron_frohlich_coupling": 2.54, "electron_polaron_binding_meV": 54, "electron_polaron_mass_m_e": 0.9, "hole_frohlich_coupling": 4.12, "hole_polaron_binding_meV": 92, "hole_polaron_mass_m_e": null, "mean_longitudinal_polar_phonon_meV": 20}, "ground_state": {"method": "r²SCAN+rVV10", "program": "dft", "energy_above_hull_meV_per_atom": 10, "magnetic_order": "none"}, "notes_on_the_results": {"notes": ["ε∞ is 5.19 and ε₀ is 17.1, and 1/ε∞ − 1/ε₀, as a mean over directions, is 0.132. The longitudinal polar modes that screen most lie between 9 and 50 meV. One mean stands for them only roughly.", "Electrons, at the zone-boundary point k = (0, 1, 0): the conductivity mass is 0.51, and α uses ⟨√m⟩² = 0.53. Summed over the polar modes, α is 2.54, and with a mean phonon of 20 meV the length √(ħ/2mω) is 18.6 Å. The polaron is bound by 53.8 meV, and its mass is 0.90. With the band's anisotropy, the coupling is taken to add to the polaron's mass as α = 2.79 would in a round band. Another valley at Γ, 0.06 eV further from the gap, is left out.", "Holes, at Γ: the conductivity mass is 1.1, and α uses ⟨√m⟩² = 1.5, over 2 bands. Summed over the polar modes, α is 4.12, and with a mean phonon of 21 meV the length √(ħ/2mω) is 10.9 Å. The polaron is bound by 92.3 meV, and its mass is 8.0. With the band's anisotropy, the coupling is taken to add to the polaron's mass as α = 6.16 would in a round band. The bands' mixing, which is left out, would make the polaron heavier. By direction and band, the masses run from about 0.27 to 9.4 or more, so one mass stands for them only roughly. The polaron's mass counts as no value, since at so strong a coupling it rises steeply with any error in α, and the carrier may trap itself."]}, "run_times": {"this_property": ["r²SCAN+rVV10 finite-difference Γ-point phonons with their ground state (18 atoms, 36 k-points): 1.9 min on 16 vCPUs (AMD EPYC).", "r²SCAN DFPT permittivity and Born charges with their ground state (18 atoms, 36 k-points, further k-points of its own for the field's response): 70 s on 16 vCPUs (AMD EPYC).", "r²SCAN+rVV10 single point with band energies, 2 runs (18 atoms, 24 k-points, bands at 56 k-points): 18 to 19 s each on 16 vCPUs (AMD EPYC).", "r²SCAN+rVV10 single point with band energies, 2 runs (18 atoms, 24 k-points, bands at 4 k-points): 14 s each on 4 vCPUs (AMD EPYC).", "Together these used 61 vCPU-minutes."]}}